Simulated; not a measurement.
{"formula": "Ba3Sb2S7", "space_group": "C2/c", "property": "effective masses", "method": {"name": "r²SCAN+rVV10 without spin–orbit coupling or phonons, as the bare bands' conductivity masses, averaged over each edge's carriers at 300 K", "program": "The DFT code and BoltzTraP2 26.3.1", "known_error": "We have no test on bands as narrow as its holes', whose masses depend strongly on the functional, and whose real carriers often hop as small polarons, while in our tests the electrons' masses of 12 semiconductors were 8% off HSE06's."}, "notes": ["A carrier's mass is the harmonic mean over directions.", "The distance to the next band is the least at one k-point, among the states within 0.1 eV of the edge.", "Coordinates of k are in the reciprocal axes of the conventional cell.", "The remaining notes are on the crystal's structure and ground state.", "The gap in r²SCAN+rVV10 is typically 20 to 30% too narrow, by our tests."], "structure": {"cell": {"a": 18.337, "b": 12.249, "c": 13.159, "beta": 110.14}, "sites": [["Ba", "8f", 0.0982, 0.0038, 0.1727], ["Ba", "8f", 0.1061, 0.4988, 0.1766], ["Ba", "8f", 0.131, 0.2551, 0.4428], ["Sb", "8f", 0.0836, 0.2769, 0.9079], ["Sb", "8f", 0.2304, 0.0283, 0.9897], ["S", "8f", 0.0523, 0.251, 0.6278], ["S", "8f", 0.0542, 0.2539, 0.1804], ["S", "8f", 0.0791, 0.4796, 0.9122], ["S", "8f", 0.0856, 0.0083, 0.9153], ["S", "8f", 0.1418, 0.2517, 0.1137], ["S", "8f", 0.2458, 0.1013, 0.6349], ["S", "8f", 0.2476, 0.1033, 0.362]], "relaxed_in": "r²SCAN+rVV10", "starting_structure": "a calculated one from the Materials Project"}, "values": {"electron_mass_mₑ": 1.3, "electron_masses_by_direction_mₑ": {"at 18° from c": 0.89, "along b": 1.2, "at 18° from the normal to the bc plane": 3.3}, "electron_density_of_states_mass_mₑ": 2.3, "effective_density_of_conduction_states_at_300_K_per_cm3": 8.6e+19, "conduction_bottom_at": "near k = (0.5, 0, 0.28)", "distance_to_the_next_conduction_band_eV": 0.0, "hole_mass_mₑ": 3.6, "hole_masses_by_direction_mₑ": {"along b": 2.0, "at 6° from c": 3.8, "at 6° from the normal to the bc plane": 16}, "hole_density_of_states_mass_mₑ": 6.6, "effective_density_of_valence_states_at_300_K_per_cm3": 4.2e+20, "valence_top_at": "near k = (0.33, 0.33, 0)", "distance_to_the_next_valence_band_eV": 0.0}, "ground_state": {"method": "r²SCAN+rVV10", "program": "dft", "energy_above_hull_meV_per_atom": 0, "magnetic_order": "none"}, "run_times": {"this_property": ["r²SCAN+rVV10 single point with band energies, 7 runs (48 atoms, 9 k-points): from 10 s (bands at 2 k-points) to 4.9 min (bands at 238 k-points) on 16 vCPUs, summing to 18 min.", "BoltzTraP2, band interpolation and Boltzmann transport (48 atoms, 16 bands, 613 irreducible k-points): 8 s on 4 vCPUs (Intel Xeon).", "Together these used 4.8 vCPU-hours."]}}